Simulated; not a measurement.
{"formula": "NbRu3", "space_group": "Pm-3m", "property": "phonon spectrum", "method": {"name": "harmonic phonons by finite displacements in r²SCAN", "program": "The DFT code for the forces and phonopy 4.13 for the interpolation, with our own scripts for the force constants and sums", "known_error": "In our tests on crystals that r²SCAN makes metals without moments, the entropy at 298 K was typically 2% from the measured one and at worst 13% too low (13 crystals), the highest optical frequency at Γ, without any longitudinal shift, typically 4% and at worst 14% (14), and the zone's boundary wasn't tested."}, "notes": ["The force constants are from frozen waves at 5 distinct wavevectors, on a superlattice that is at least 10 Å across.", "The electrons are smeared by 0.15 eV, which weakens any anomaly that comes from the Fermi surface.", "The sums over the modes are given whether or not the crystal survives to each temperature, and leave out anharmonicity, thermal expansion and the electrons' part.", "The k-points can move a metal's low modes far: in our tests a denser mesh raised one by half in one metal, and made a large imaginary one real in another.", "An instability that the Fermi surface causes between the calculated wavevectors could be missed, as could a weak one to a uniform strain.", "The Debye temperature is that of a Debye spectrum with the same mean frequency, and can lie far from the usual one, which rests on the sound waves.", "The dispersion's lines are in the reciprocal axes of the conventional cell, and run from Γ up to the wave that doubles the primitive cell. A point with * is interpolated, which is least sure for the lowest branches, and can make a real mode imaginary.", "The remaining notes are on the crystal's structure and ground state.", "A real form can lie above another if it is made at high pressure or temperature. DFT can also misrank two forms, as r²SCAN puts rutile above anatase, and hcp Co above bcc."], "caution": "The crystal's structure or ground state is in some doubt; see the notes after the results.", "structure": {"cell": {"a": 3.872}, "sites": [["Nb", "1a", 0, 0, 0], ["Ru", "3c", 0, 0.5, 0.5]], "relaxed_in": "r²SCAN", "starting_structure": "a calculated one from the Materials Project"}, "values": {"has_imaginary_modes": false, "highest_frequency_cm-1": 220, "optical_frequencies_at_gamma_cm-1": [136, 136, 136, 154, 154, 154, 201, 201, 201], "frequencies_at_zone_boundary_cm-1": {"R": [76, 76, 76, 87, 87, 141, 141, 141, 196, 196, 196, 220], "M": [107, 107, 115, 125, 162, 166, 166, 167, 178, 189, 199, 199], "X": [126, 126, 127, 127, 162, 166, 167, 167, 190, 192, 192, 194]}, "dispersion_cm-1": {"(ζ, 0, 0)": {"ζ = 0": [0, 0, 0, 136, 136, 136, 154, 154, 154, 201, 201, 201], "ζ = 1/8*": [46, 46, 65, 137, 137, 140, 154, 154, 156, 201, 201, 203], "ζ = 1/4*": [84, 84, 121, 139, 139, 150, 156, 156, 161, 199, 199, 206], "ζ = 3/8*": [110, 110, 136, 136, 158, 162, 162, 165, 166, 195, 195, 205], "ζ = 1/2": [126, 126, 127, 127, 162, 166, 167, 167, 190, 192, 192, 194]}, "(ζ, ζ, 0)": {"ζ = 0": [0, 0, 0, 136, 136, 136, 154, 154, 154, 201, 201, 201], "ζ = 1/8*": [43, 64, 100, 135, 139, 142, 154, 156, 159, 200, 202, 202], "ζ = 1/4*": [77, 114, 129, 136, 151, 156, 157, 166, 175, 195, 199, 201], "ζ = 3/8*": [97, 118, 120, 140, 146, 163, 168, 174, 184, 187, 196, 199], "ζ = 1/2": [107, 107, 115, 125, 162, 166, 166, 167, 178, 189, 199, 199]}, "(ζ, ζ, ζ)": {"ζ = 0": [0, 0, 0, 136, 136, 136, 154, 154, 154, 201, 201, 201], "ζ = 1/8*": [60, 60, 124, 133, 133, 152, 154, 159, 159, 201, 202, 202], "ζ = 1/4": [93, 93, 118, 118, 150, 160, 160, 167, 190, 199, 199, 202], "ζ = 3/8*": [86, 86, 106, 106, 121, 143, 144, 144, 196, 196, 200, 217], "ζ = 1/2": [76, 76, 76, 87, 87, 141, 141, 141, 196, 196, 196, 220]}}, "density_of_states": {"bin_width_cm-1": 20, "percent_of_modes": [0, 0, 0, 1, 7, 11, 16, 20, 13, 21, 10]}, "mean_frequency_cm-1": 154, "mean_frequency_by_element_cm-1": {"Nb": 150, "Ru": 155}, "debye_temperature_of_the_mean_frequency_K": 295, "widest_gap_cm-1": 0, "zero_point_energy_meV_per_atom": 28.6, "vibrational_free_energy_meV_per_atom": {"50 K": 28, "100 K": 25, "200 K": 6, "298 K": -24, "600 K": -159, "1000 K": -398}, "vibrational_entropy_J_per_K_mol_atoms": {"50 K": 2.4, "100 K": 10.6, "200 K": 24.5, "298 K": 33.8, "600 K": 50.8, "1000 K": 63.4}, "isochoric_heat_capacity_J_per_K_mol_atoms": {"50 K": 6.8, "100 K": 16.8, "200 K": 22.4, "298 K": 23.8, "600 K": 24.6, "1000 K": 24.8}, "isochoric_specific_heat_at_298_K_J_per_g_K": 0.24, "mean_on_site_force_constant_N_per_m": {"Nb": 133, "Ru": 151}, "rms_displacement_along_one_axis_at_298_K_Å": {"Nb": 0.069, "Ru": 0.062}, "rms_displacement_along_one_axis_at_0_K_Å": {"Nb": 0.037, "Ru": 0.034}}, "ground_state": {"method": "r²SCAN", "program": "dft", "energy_above_hull_meV_per_atom": 46, "magnetic_order": "none"}, "notes_on_the_results": {"notes": ["The zone's boundary is listed only where a wave doubles the cell. The softest mode there has 72% of its kinetic energy on Nb and 28% on Ru. Nb moves furthest.", "The spectrum has no gap wider than 6 cm⁻¹.", "The remaining notes are on the crystal's structure and ground state.", "Another structure of this formula, one from our own calculations in space group C2/m, lies 40 meV per atom below the crystal."]}, "run_times": {"this_property": ["r²SCAN single point (4 atoms, 3,456 k-points): 11 s on 4 vCPUs (Intel Xeon).", "r²SCAN single point, 8 runs: from 24 s (4 atoms, 3,456 k-points) to 1.8 min (16 atoms, 864 k-points) on 16 vCPUs (AMD EPYC), summing to 7.4 min.", "phonopy, phonon spectrum and thermal properties from given force constants (4 atoms): 2 s on 4 vCPUs (AMD EPYC).", "phonopy, phonon density of states from given force constants (4 atoms): 2 s on 4 vCPUs (AMD EPYC).", "phonopy, phonon dispersion from given force constants (4 atoms): 2 s on 4 vCPUs (AMD EPYC).", "Together these used 2.0 vCPU-hours."]}}